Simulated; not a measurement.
{"material": "amorphous Si₇₃H₂₇ at 2.288 g/cm³", "family": "covalent amorphous films", "design": {"base": "Si", "second": "H", "second_percent": 27, "third": null, "third_percent": 0, "fourth": null, "fourth_percent": 0, "packing": 104}, "nominal_atomic_percent": {"H": 27.0, "Si": 73.0}, "method": "One cell of this glass, which learned potentials quenched from the melt and DFT then relaxed. One cell's values scatter about the glass's. Springs hindered gas molecules from forming while it was hot, and where there is Si they also hinder any O from bonding to C or H. The density is an input. So fast a quench leaves far more dangling bonds than a real film has, and the composition may really crystallise or unmix. VASP then calculated the cells in r²SCAN+rVV10 at one k-point, without spin. A cell counts as relaxed if no force is over 0.15 eV/Å. A learned potential proposes how the ions follow a strain or a field, and directions in which it slides are pinned. That can leave one cell's modulus a fifth too high. The moduli are Voigt's averages, an upper bound. Neighbours are counted within 0.4 Å of the sum of their covalent radii but not across four-membered rings, and their means are over the atoms other than hydrogen. The mean bond length averages each kind of bond's median, and leaves out bonds to hydrogen. The formation energy is from the elements' crystals and molecules, whose runs had their own cutoff and k-meshes, with no correction. The electrons' responses are plain r²SCAN's. The spectrum is of independent electrons on a finer mesh, with the empty bands raised by HSE06's shift. The index is at 633 nm, from ε∞ in a finite field, with that spectrum's dispersion. A defect's absorption can pull a cell's index below √ε∞.", "check_against_measurements": {"summary": "Against measurements on deposited films, at their measured densities, this method's mean error, and its root-mean-square error in a change, were: Young's modulus 15% high and 31% (9 cases, and 4 with no value); index 31% high and 76% (10 cases, and 7 with no value); dielectric constant κ 4% low and 23% (13 cases, and 1 with no value). Over amorphous materials of all sorts, they were 1% high and 2% for 50 bond lengths, and 1% high and 13% for 53 coordination numbers. The index did no better than predicting no change. No formation energy or thermal conductivity was compared.", "properties": {"Young's modulus": {"bar": "missed, with an error in a change of 31%, against a bar of 22% and 143% for predicting no change", "least_change_taken_as_resolved": "37%"}, "dielectric constant κ": {"bar": "missed, with an error in a change of 23%, against a bar of 15% and 40% for predicting no change", "least_change_taken_as_resolved": "27%"}, "mean bond length": {"bar": "missed, with an error in a change of 2.7% among films, against a bar of 2% and 22% for predicting no change", "least_change_taken_as_resolved": "4%"}, "mean coordination number": {"bar": "missed, with an error in a change of 13% (15% among films), against a bar of 10% and 69% for predicting no change", "least_change_taken_as_resolved": "17%"}}, "failed": {"refractive index": "an error in a change of 76%, against a bar of 3.5% and 18% for predicting no change"}}, "atoms_in_the_cell": {"H": 34, "Si": 92}, "density_g_per_cm3": 2.288, "youngs_modulus_gpa": 104.986, "mean_coordination": 4.0, "mean_bond_length_angstrom": 2.331, "formation_energy_ev_per_atom": 0.261, "pressure_gpa": 4.0, "bulk_modulus_gpa": 71.137, "shear_modulus_gpa": 41.86, "failures": [], "structure_from_the_learned_potential": {"cubic_cell_side_angstrom": 12.386, "positions_angstrom": {"H": [[1.107, 1.027, 1.232], [8.332, 7.112, 4.228], [7.671, 11.778, 4.33], [4.662, 10.468, 7.233], [11.745, 8.934, 6.832], [9.934, 2.371, 8.06], [11.016, 7.348, 7.642], [9.144, 8.756, 10.959], [11.457, 8.907, 10.85], [12.153, 0.515, 7.985], [12.333, 8.306, 9.286], [7.028, 1.072, 8.067], [11.449, 5.22, 8.895], [4.976, 2.439, 4.577], [1.143, 8.778, 11.149], [7.119, 8.683, 11.41], [7.28, 0.086, 9.795], [1.205, 6.648, 1.074], [8.501, 7.374, 0.094], [11.518, 7.83, 1.925], [6.178, 6.674, 3.303], [8.333, 2.546, 9.792], [10.166, 9.29, 8.793], [3.087, 3.898, 11.25], [8.348, 1.499, 11.71], [8.262, 6.789, 10.415], [5.368, 8.419, 12.281], [2.835, 12.375, 12.295], [10.336, 9.018, 0.532], [9.47, 0.15, 7.654], [9.074, 4.847, 9.199], [1.407, 7.657, 5.637], [10.134, 7.078, 9.738], [8.73, 9.948, 6.873]], "Si": [[6.379, 4.017, 7.513], [6.037, 9.523, 2.551], [10.808, 2.401, 0.489], [7.367, 10.354, 11.618], [10.418, 12.302, 0.06], [9.93, 7.855, 8.498], [2.802, 4.4, 8.469], [1.729, 5.705, 10.089], [1.459, 11.675, 10.085], [3.225, 11.44, 8.503], [2.824, 9.626, 1.075], [0.758, 2.608, 6.555], [0.66, 6.725, 6.541], [9.242, 4.389, 0.453], [1.245, 10.105, 11.825], [5.266, 11.215, 11.445], [9.22, 5.489, 2.494], [9.669, 1.99, 9.476], [1.309, 1.424, 4.626], [1.059, 1.575, 10.196], [6.239, 5.085, 5.385], [11.961, 11.612, 8.732], [6.898, 7.358, 10.42], [4.512, 7.274, 7.491], [8.411, 11.496, 1.004], [2.85, 8.684, 8.243], [5.207, 9.281, 4.669], [11.474, 2.721, 10.625], [9.613, 0.55, 6.231], [11.886, 9.072, 2.66], [0.576, 3.455, 0.996], [2.095, 2.896, 11.732], [8.177, 4.393, 4.264], [8.422, 4.994, 7.866], [2.648, 4.622, 4.287], [9.204, 7.703, 5.283], [12.214, 10.341, 6.816], [4.857, 7.041, 5.179], [1.759, 4.707, 6.404], [2.211, 2.176, 8.285], [11.405, 5.504, 3.284], [4.843, 0.41, 2.918], [9.998, 9.532, 4.066], [1.846, 8.697, 3.07], [2.972, 10.041, 4.603], [4.896, 5.279, 8.676], [0.048, 5.714, 1.221], [8.383, 9.653, 2.412], [1.774, 2.979, 2.939], [8.114, 11.255, 9.662], [2.143, 10.293, 6.74], [10.883, 11.318, 5.181], [3.972, 8.528, 11.755], [1.013, 12.158, 2.05], [4.055, 6.06, 1.489], [9.751, 4.489, 6.042], [8.084, 7.252, 7.316], [5.552, 5.551, 10.903], [4.463, 9.726, 9.739], [7.521, 10.289, 7.665], [10.368, 8.288, 11.629], [3.582, 1.273, 12.217], [2.686, 12.137, 3.682], [1.032, 7.455, 8.753], [5.245, 4.098, 1.798], [3.854, 2.252, 1.883], [8.27, 7.423, 1.561], [6.328, 8.421, 8.419], [10.903, 2.525, 6.043], [5.859, 1.885, 8.486], [6.971, 0.862, 1.844], [4.059, 0.979, 7.416], [10.327, 1.842, 2.757], [10.776, 5.995, 11.976], [11.693, 3.247, 3.912], [8.124, 2.179, 3.403], [5.99, 7.282, 1.932], [11.858, 0.34, 3.663], [5.772, 10.802, 6.273], [6.87, 4.18, 0.03], [3.448, 6.297, 11.635], [5.383, 1.091, 10.751], [7.612, 0.694, 5.084], [4.842, 3.867, 4.097], [11.946, 4.941, 10.28], [11.059, 6.314, 5.419], [4.665, 10.994, 1.364], [10.153, 12.169, 10.078], [11.991, 10.734, 0.92], [5.271, 0.488, 5.367], [3.076, 6.72, 3.511], [6.977, 1.898, 12.162]]}}, "structure_relaxed_by_dft": {"cubic_cell_side_angstrom": 12.386, "positions_angstrom": {"H": [[1.134, 0.976, 1.087], [8.378, 7.117, 4.192], [7.669, 11.802, 4.4], [4.691, 10.433, 7.313], [11.725, 8.943, 6.807], [9.45, 2.305, 8.068], [11.09, 7.289, 7.636], [9.11, 8.638, 10.868], [11.457, 8.853, 10.768], [12.087, 0.524, 8.018], [12.386, 8.4, 9.202], [7.08, 1.041, 8.1], [11.531, 5.263, 8.813], [5.003, 2.505, 4.571], [1.179, 8.757, 11.132], [7.111, 8.419, 11.349], [7.169, 0.044, 9.811], [1.165, 6.727, 0.968], [8.534, 7.359, 0.073], [11.453, 7.819, 1.956], [6.17, 6.703, 3.282], [8.301, 2.611, 10.076], [10.134, 9.238, 8.726], [2.933, 3.956, 11.151], [8.335, 1.47, 11.879], [8.239, 6.478, 10.277], [5.39, 8.415, 12.27], [2.876, 0.007, 12.208], [10.321, 9.012, 0.449], [9.587, 0.056, 7.666], [9.185, 4.784, 9.179], [1.534, 7.667, 5.614], [10.157, 7.025, 9.71], [8.78, 10.028, 6.918]], "Si": [[6.438, 4.015, 7.512], [6.03, 9.56, 2.622], [10.811, 2.419, 0.455], [7.42, 10.231, 11.8], [10.376, 12.311, 0.077], [9.973, 7.785, 8.46], [2.801, 4.41, 8.441], [1.739, 5.744, 10.063], [1.365, 11.659, 10.125], [3.171, 11.429, 8.627], [2.831, 9.658, 1.115], [0.806, 2.583, 6.527], [0.712, 6.777, 6.501], [9.253, 4.405, 0.444], [1.236, 10.074, 11.851], [5.403, 11.244, 11.529], [9.186, 5.565, 2.459], [9.54, 2.004, 9.516], [1.309, 1.398, 4.585], [1.028, 1.566, 10.19], [6.284, 5.159, 5.409], [11.862, 11.614, 8.761], [6.957, 7.228, 10.356], [4.558, 7.252, 7.477], [8.359, 11.59, 1.089], [2.951, 8.729, 8.245], [5.181, 9.313, 4.73], [11.444, 2.723, 10.527], [9.663, 0.565, 6.273], [11.837, 9.075, 2.663], [0.547, 3.469, 0.981], [2.076, 2.889, 11.738], [8.212, 4.471, 4.274], [8.517, 4.95, 7.858], [2.653, 4.613, 4.286], [9.244, 7.696, 5.267], [12.192, 10.352, 6.843], [4.829, 7.051, 5.161], [1.738, 4.718, 6.39], [2.216, 2.181, 8.296], [11.39, 5.526, 3.208], [4.843, 0.468, 3.029], [9.979, 9.567, 4.105], [1.818, 8.724, 3.096], [2.945, 10.079, 4.644], [4.911, 5.24, 8.662], [0.062, 5.735, 1.155], [8.373, 9.706, 2.432], [1.755, 2.992, 2.931], [8.005, 11.191, 9.791], [2.123, 10.336, 6.787], [10.921, 11.351, 5.167], [3.988, 8.577, 11.765], [0.979, 12.148, 1.941], [4.03, 6.075, 1.48], [9.832, 4.495, 6.032], [8.132, 7.166, 7.258], [5.51, 5.512, 10.892], [4.56, 9.78, 9.782], [7.55, 10.245, 7.736], [10.357, 8.252, 11.555], [3.625, 1.293, 12.188], [2.643, 12.11, 3.593], [1.091, 7.522, 8.725], [5.241, 4.126, 1.792], [3.847, 2.26, 1.869], [8.221, 7.498, 1.518], [6.419, 8.313, 8.366], [10.962, 2.525, 6.019], [5.91, 1.883, 8.472], [6.95, 0.965, 1.951], [4.056, 0.949, 7.504], [10.282, 1.847, 2.736], [10.777, 5.98, 11.912], [11.668, 3.27, 3.87], [8.125, 2.243, 3.526], [5.946, 7.344, 1.916], [11.842, 0.345, 3.59], [5.792, 10.787, 6.365], [6.872, 4.197, 0.025], [3.437, 6.346, 11.624], [5.43, 1.1, 10.736], [7.622, 0.712, 5.185], [4.887, 3.934, 4.099], [11.969, 4.941, 10.214], [11.123, 6.337, 5.361], [4.676, 11.026, 1.413], [10.047, 12.165, 10.106], [11.926, 10.686, 0.902], [5.28, 0.481, 5.473], [3.039, 6.72, 3.505], [6.944, 1.896, 12.231]]}}, "run_times": ["melt and quenches on learned NEPs in LAMMPS, and an anneal on PET-MAD-S 1.6, 6 runs (125 to 126 atoms): 4,987 to 6,738 s each on 4 vCPUs (AMD EPYC).", "r²SCAN+rVV10 relaxation in VASP, 6 runs (125 to 126 atoms): 428 to 1,297 s each on 16 vCPUs (AMD EPYC, Intel Xeon).", "r²SCAN response to a field in VASP, with no result, 2 runs: 32 to 53 s each on 16 vCPUs (AMD EPYC, Intel Xeon).", "r²SCAN+rVV10 elastic constants in VASP, 6 runs (125 to 126 atoms): 590 to 1,121 s each on 16 vCPUs (AMD EPYC, Intel Xeon).", "HSE06 levels in VASP, 4 runs (125 to 126 atoms): 70 to 410 s each on 16 vCPUs (AMD EPYC).", "r²SCAN optical spectrum in VASP, 4 runs (125 to 126 atoms): 187 to 355 s each on 16 vCPUs (AMD EPYC).", "r²SCAN response to a field in VASP, 2 runs (126 atoms): 717 to 986 s each on 16 vCPUs (AMD EPYC, Intel Xeon).", "r²SCAN+rVV10 force constants in VASP, 2 runs (126 atoms): 601 to 706 s each on 16 vCPUs (AMD EPYC)."]}